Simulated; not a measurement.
{"film": "amorphous In–W oxide (In:W = 14:1)", "defect": "an oxygen vacancy", "series": "Oxygen vacancies in amorphous In–W oxide (In:W = 14:1), from site to site", "method": "Plane-wave PAW DFT in our DFT code, at the one k-point (¼, ¼, ¼) and at the film's own fixed lattice. r²SCAN found the structures, with the middle of a smooth cutoff at 330 eV in the searches and then at 540 eV. HSE06, DD-PBE0 and HISS are single points at those structures, at 510 eV. DD-PBE0 has 1/ε∞ = 0.24 of exact exchange, by the film's calculated ε∞, and HISS is a double range-separated hybrid. An even number of electrons was relaxed without spin, and then tested for a lower magnetic state in r²SCAN, but in the hybrids' single points only at saddles with a narrow gap, and where W has about a fifth or more of r²SCAN's highest filled level. \"HSE06, relaxed\" is no single point, but has each structure converged again in HSE06. At each charge DFT relaxed starting structures about the site, and for a full shell that stayed there a learned potential proposed more. The lowest form at the site was taken, which needn't be the lowest in the cell. Where hops were searched, it then settled, step by step, into any lower minimum that it reaches with its electrons kept, either over less than 0.2 eV or, if that minimum is no hop away, by a way no higher than its lowest hop. Values are for the settled form unless they say otherwise. No search was made for single electrons on one or two W ions, which r²SCAN may not hold. A vacancy lies at that O site of the perfect film which is left over when all O are matched to those by the least movement, so it can move while trapped electrons stay on some of the same metals. An ionised one often settles at another site, and its main level then includes that move. Annealing, which wasn't done, would let an ionised one find lower sites and the glass close up further about it, and so raise its levels. Where no other start held two electrons, some moved metals or an O by 1 to 3 Å to make room for them, and how fast such a form arises is unknown. A formation energy has the Fermi level at the conduction edge, counts O from ½O₂ and H from ½H₂ at rest, and has Kumagai and Oba's correction for a charge's images. A level (q/q′) is the Fermi level at which those charges tie. Levels are counted from the same method's conduction edge in the perfect cell, with its atoms at rest, so a negative one is in the gap and a positive one in the band. That edge is at Γ, from a 2×2×2 mesh. Electrons that spread over more than a quarter of the atoms are the band's, and give no value. Atoms' shares and charges, lengths and harmonic wavenumbers are r²SCAN's. A free energy adds the ideal gas and three modes for each atom that comes or goes, and no other change in the film's vibrations or edges. To see whether the glass itself had relaxed, each full shell's form was undone, with any missing O put back in the best of up to 25 holes. A form one hop away wasn't, and may include such a gain. It's the end of one of the lowest few hops, and others may end lower. A metal counts as bonded to O and to H within 2.65 and 2.45 Å for In and 2.55 and 2.25 Å for W. A bond to O is broken or made if it passes that by 0.15 Å on both sides. Coordinates are in Å from the O, the vacant site, the H or the middle of two H.", "film's_making": "The film is modelled by 6 cubic and periodic cells of 156 atoms, with no surface and no hydrogen of their own. They're fully oxidised (In at +3, W at +6), so no cation dopes them, and they have no carriers. A learned potential cooled each from a melt, at 30 K/ps from 1,900 to 700 K, at no pressure. Its cations began mixed at random, and cells so small can't show whether they would separate. 1 more of this film's cells was dropped for beginning to crystallise. r²SCAN relaxed the cells to zero pressure, though a cube keeps a shear stress, mostly of 1 to 2 GPa, and aged them: it put a vacancy (neutral, and +2) or a proton at each O, or a hydride beside each metal atom, relaxed, undid that and relaxed again, and kept forms that were over 0.04 eV lower with no O–O or metal–metal bond. A wider search can still find lower ones. A sputtered or ALD film isn't made so, and its structure may differ.", "known_errors": "A random sample of defects was repeated, across some tens of amorphous oxides of In or Sn with various other cations. At the same structures, 34 r²SCAN levels differed in VASP by 0.03 eV, and 70 formation energies by 0.05 (root mean squares; 2 and 4% of the gap). From each method's conduction edge, 136 levels lay on average 0.53 eV higher in r²SCAN than in the RPA with G₀W₀'s edge, and 0.38 higher in HSE06 (20 and 14% of G₀W₀'s gap). DD-PBE0's and HISS's differed from the RPA's by 2 and 4% of it (root mean squares), though their gaps are 19 and 23% wider. None of those was a one-electron level, or that of a hydroxyl's own search. The following tests are of the same methods in amorphous In–Ga–Zn oxides, and not in this film. At 34 sites r²SCAN's search was repeated with twice the effort and another seed. Of their 60 forms, 49 kept their energy within 0.05 eV. Seven came out lower, by up to 0.4 eV (about 30% of r²SCAN's gap), and four higher, by up to 0.75. Forms in five compositions were relaxed again in cells eight times as large, in r²SCAN at the lower cutoff and with no new search. Some bare vacancies then gave their electrons to the band, and fell by 0.4 to 1.5 eV (30% of r²SCAN's gap or more), so the small cell can hold forms that a film wouldn't. They were all three neutral ones whose filled level lay within 0.3 eV of the conduction edge, three of 13 from there to 0.7, and seven of nine at +1 within 0.6, but none of 13 deeper forms. With electrons kept at the defect, 39 levels moved by 0.05 eV (root mean square; 4% of that gap), and 81 formation energies by 0.06, but 20 others, in which more than five atoms move over 0.5 Å, by 0.18 (15%). Where the ionised vacancy barely stays at its site, how far it settles depends on the search. ", "lab_check": "Nothing that this method gives for defects in this film has been checked against measurements. Against six measured amorphous oxides with Sn or Mg, HSE06's gaps were on average 31% too narrow, and HISS's and DD-PBE0's 12 and 15% off (root mean squares). What follows is of the same method in oxides of In, Ga and Zn alone. We found no measured thermodynamic level or formation energy of this defect in an amorphous film, so those and their trends with composition are unchecked. In crystalline ZnO, each method makes the vacancy deep, with no stable +1 charge, as is observed. Its filled level's depth there was 32% (1.0 eV) less than its absorption peak's energy in HSE06, which misses our bar of 0.8 eV, and 9 to 11% less in DD-PBE0 and HISS. With no bar set, 53 neutral vacancies' filled levels in amorphous InGaZnO₄ were compared with the mean optical depths of states in two sorts of transistor, which were put down to vacancies only by comparison with DFT. On average HSE06's were 17 and 31% too shallow, DD-PBE0's 36 and 13% too deep, and HISS's within 15%. HSE06's gap of amorphous InGaZnO₄ is 21% under measured ones, and DD-PBE0's and HISS's are 8 to 9% over.", "cell": {"atoms": "In56 W4 O96", "side_Å": 12.72, "film's_density_g/cm³": 7.04}, "site": "cell 6, site 119 (In2W), an O that was chosen at random, apart from its cell's others", "that_O_in_the_perfect_film": {"its_metals_(and_how_many_O_each_has)": "W at 1.89 Å (6 O), In at 2.31 Å (6 O), In at 2.32 Å (6 O)", "Bader_charge_e": -1.2, "electron's_potential_energy_over_the_mean_at_O_eV": -0.44, "atoms_within_3.5_Å_xyz": "O 0.00 0.00 0.00; W -0.41 -0.21 -1.83; In -2.03 0.40 1.03; In 2.02 -0.38 1.07; O -2.35 -0.04 -1.08; O 0.02 -1.95 -1.90; O 0.91 0.66 2.59; O -1.21 2.39 0.99; O -0.80 1.96 -1.92; O 1.14 0.39 -2.67; In 0.94 2.56 1.19; O 1.17 -2.46 1.64; O 3.20 -0.39 -0.66; O 2.78 1.75 0.73"}, "cell's_gap_eV": {"r²SCAN": 1.16, "HSE06": 2.12, "DD-PBE0": 2.72, "HISS": 3.06, "HSE06, relaxed": 2.18}, "calculated_static_permittivity_in_the_correction": 18.3, "charges": [{"charge": "+2", "starting_structures": "26, of which 11 went to another place or bonding", "has_settled_at_another_O_site": {"its_metals_(and_how_many_O_each_has)": "In at 2.14 Å (6 O), In at 2.15 Å (6 O), In at 2.30 Å (6 O), In at 2.36 Å (5 O)", "Bader_charge_e": -1.29, "electron's_potential_energy_over_the_mean_at_O_eV": 0.53}, "from_the_chosen_site_Å": 2.82, "film's_change": {"furthest_move": "O by 2.63 Å", "move_over_0.5_Å": "4 O and 1 In", "bonds_broken": "2 In–O", "bonds_made": "1 In–O and 1 W–O"}, "atoms_within_3.5_Å_xyz": "O 2.01 -1.25 0.28; O -0.10 2.42 0.09; In 1.36 -1.22 -1.70; In 1.89 0.21 1.71; In -1.54 -0.35 2.03; O -0.46 -0.33 -2.57; In 0.11 1.86 -1.94; O 0.13 0.73 2.65; O 2.07 0.95 -1.67; O -2.77 0.34 0.57; O 0.13 -3.04 -0.99; O -2.13 1.71 -1.68; O 0.50 -1.94 2.69; In -3.02 -0.23 -1.48; In -2.22 2.60 0.29; O 2.79 1.83 0.94", "formation_energy_eV": {"r²SCAN": 1.86, "HSE06": 1.79, "DD-PBE0": 2.36, "HISS": 2.71, "HSE06, relaxed": 1.94}, "of_which_the_images'_correction_in_r²SCAN_eV": 0.26, "formation_energy_at_the_chosen_site,_before_it_settles_eV": {"r²SCAN": 2.62, "HSE06": 2.6, "DD-PBE0": 3.17, "HISS": 3.67, "HSE06, relaxed": 2.76}, "to_add_for_a_free_energy_eV": {"for its O, against 0.2 bar of O₂": {"100 °C": -0.38}}}, {"charge": "+1", "starting_structures": "1, of which 1 gave electrons to the conduction band", "no_form": "r²SCAN found none here, and the hybrids weren't tried."}, {"charge": "0", "starting_structures": "52, of which 48 gave electrons to the conduction band and 4 went to another place or bonding", "no_form": "r²SCAN found none here, and the hybrids weren't tried."}], "level_(+2/0)_from_the_conduction_edge_eV": "None was found: in r²SCAN no starting structure held further electrons at the defect while that stayed at its site, so there it's a shallow donor.", "notes": ["HSE06's relaxation of the perfect film moved an atom by 0.7 Å, so its formation energies may include a change of the film's own."], "note_on_the_runs": "A run of rough relaxations has up to four, with the time of all and the steps of the longest.", "run_times": ["rough r²SCAN relaxations of a search, in our DFT code, 38 runs (155 to 156 atoms): 62 to 2,900 s each on 4 vCPUs (AMD EPYC, Intel Xeon).", "relaxations with a learned potential, and not DFT (155 atoms): 7 s on one shared H100.", "r²SCAN relaxation and single point, in our DFT code, 3 runs (155 to 156 atoms): 305 to 362 s each on 8 vCPUs (AMD EPYC, Intel Xeon).", "single points in HSE06, DD-PBE0, HISS, with the search for lower states, in our DFT code, 3 runs (155 to 156 atoms): 47 to 73 s each on one H100.", "HSE06 relaxation and single point, in our DFT code, 3 runs (155 to 156 atoms): 28 to 36 s each on one H100.", "the molecule O₂ in each method, in our DFT code (2 atoms): 331 s on 8 vCPUs (AMD EPYC 9755).", "r²SCAN force constants by finite differences, in our DFT code (156 atoms): 277 s on 8 vCPUs (Intel Xeon).", "single points in r²SCAN, HSE06, DD-PBE0, HISS, with the search for lower states, in our DFT code (156 atoms): 118 s on one H100.", "single points in HSE06, with the search for lower states, in our DFT code (156 atoms): 45 s on one H100."]}